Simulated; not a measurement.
{"formula": "La8CuSn2", "space_group": "C2/m", "property": "plasma frequency and Fermi velocity", "method": {"name": "r²SCAN", "program": "The DFT code and BoltzTraP2 26.3.1", "known_error": "In our tests on 28 metals, its plasma frequencies missed the measured ones by 13% in the median and were mostly too high, most of all in the magnets Fe and FeSn, at 1.7 and 2.6 times the measured."}, "notes": ["BoltzTraP2 interpolated the bands from 3852 irreducible k-points. The sums over the Fermi surface are at 300 K, without spin–orbit coupling. The plasma frequency is Drude's, unscreened. All electrons are taken to have one mean free path λ, which isn't calculated. Correlations that make electrons heavier are left out."], "values": {"plasma_frequency_eV": 1.83, "rms_fermi_velocity_1e5_m_per_s": 2.02, "resistivity_times_mean_free_path_1e-16_ohm_m2": 32.4, "lowest_plasma_frequency_eV": 1.48, "highest_plasma_frequency_eV": 2.01, "resistivity_times_mean_free_path_along_best_axis_1e-16_ohm_m2": 28.2, "resistivity_times_mean_free_path_along_worst_axis_1e-16_ohm_m2": 43.1}, "structure": {"cell": {"a": 20.18, "b": 5.293, "c": 6.981, "beta": 107.91}, "sites": [["La", "4i", 0.0884, 0, 0.454], ["La", "4i", 0.1512, 0, 0.9875], ["La", "4i", 0.2821, 0, 0.7004], ["La", "4i", 0.4883, 0, 0.2088], ["Cu", "2a", 0, 0, 0], ["Sn", "4i", 0.3257, 0, 0.272]], "relaxed_in": "r²SCAN", "starting_structure": "a calculated one from the Alexandria database"}, "ground_state": {"method": "r²SCAN", "program": "dft", "energy_above_hull_meV_per_atom": 32, "magnetic_order": "none"}, "notes_on_the_results": {"notes": ["The plasma frequency is 2.01 eV along b, 1.96 at 7° from c and 1.48 at 7° from the normal to the bc plane, with a root mean square of 1.83. On their own k-mesh, these sums have 1.02 states per eV and atom at the Fermi level.", "The resistivity times λ is 28.2 × 10⁻¹⁶ Ω m² along b, 29.4 at 6° from c and 43.1 at 6° from the normal to the bc plane, with a harmonic mean of 32.4."]}, "run_times": {"this_property": ["r²SCAN single point with band energies, 11 runs (11 atoms, 120 k-points): from 17 s (bands at 70 k-points) to 87 s (bands at 1,332 k-points) on 16 vCPUs (AMD EPYC), summing to 8.9 min.", "BoltzTraP2, band interpolation and Boltzmann transport, 4 runs (11 atoms): from 3 s (10 bands, 180 irreducible k-points) to 10 s (10 bands, 1,332 irreducible k-points) on 4 vCPUs (AMD EPYC), summing to 20 s.", "BoltzTraP2, band interpolation and Boltzmann transport (11 atoms, 10 bands, 3,852 irreducible k-points): 34 s on 32 vCPUs (AMD EPYC).", "Together these used 2.7 vCPU-hours."]}}